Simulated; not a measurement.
{"what": "Decomposition of Sc(acac)3 in the gas", "formula": "ScC15H21O6", "abbreviations": {"Hacac": "acetylacetone (enol), C5H8O2", "acac": "acetylacetonate, C5H7O2"}, "about": "The first step by which one uncharged molecule falls into two, in the gas, which competes with atomic layer deposition. Routes of several steps, chains of radicals, reactions between molecules and those on surfaces weren't searched, and any of them can be far faster. The molecule is a precursor, a co-reactant or a possible by-product of a cycle that deposits a conductor, and may never have been made. Formulas show which atoms are joined, and no multiple bonds.", "method": {"program": "The DFT code, in Gaussian basis sets, with all electrons and scalar relativity (X2C), but for the values that are marked as in plane waves.", "search": "The learned potential OrbMol-v2 searched each species' shapes, conformers and spins. It also ranked the breaking of every bond outside a ring, and the usual eliminations, in which an atom or group moves through a ring of up to six to another that then leaves. It sought the saddles of up to six with low products. DFT followed the loss of each ligand from a metal, and what the potential found likeliest of the rest. Retro-ene steps, those that break two bonds of a ring, and most within one alkyl group weren't searched.", "structures": "The lowest few forms of each low spin, and the saddles, were relaxed in PBE0-D3(BJ), which also gave the harmonic vibrations. That used x2c-TZVPPall on C and H, and the energies' basis on other atoms.", "energies": "Single points on those structures, each with a search for lower electronic states, in x2c-TZVPPall (quadruple zeta from K on) with added diffuse functions, and with no counterpoise correction. Open shells are unrestricted, and so is a singlet where that lowers it. Each species has the spin that is lowest in ωB97M-V, which is the main method, and a saddle has the molecule's. ωB97M(2) is a double hybrid, which can fail badly for a partly filled d shell.", "plane_waves": "Four functionals that are used on metals' surfaces are shown for comparison, and enter no rate. They are PAW single points on the same structures and spins, with 10 Å or more between periodic images, and cutoffs centred on 510 or 570 eV. RPBE has no dispersion, and optB88-vdW is close kin to rev-vdW-DF2, so their agreement shows little.", "thermal_terms": "An ideal gas of rigid rotors with unscaled harmonic vibrations, in one conformer. The entropy of modes under about 100 cm⁻¹ is damped by Grimme's formula. All the methods share these terms, and the spin–orbit shift.", "charges_and_bond_orders": "Intrinsic charges come from the DFT code's own form of intrinsic atomic orbitals, and bond orders are Wiberg–Mayer indices in similar orbitals.", "rates": "A channel with a saddle has transition-state theory's rate, with no tunnelling. One without is a rough ceiling, as no path was calculated: the equilibrium constant, times the rate at which its products would rejoin at every collision of hard spheres 5 Å across. That ceiling and kT/h cap every channel. A barrier to rejoining, a change of spin or the need to line up can make the real rate lower by powers of ten. Each is then slowed to 100 Pa of N2 by Lindemann and Hinshelwood's formula, with strong collisions and harmonic states. They're forward rates alone, and an error of 10 kJ/mol changes one 8-fold at 300 °C. The shared entropies' error can be tenfold too, and isn't in the spread."}, "check_against_measurements": "A check on 9 measured activation energies (of β-hydride elimination from alkyls of B, Al and Ga, and of the decay of SiH4, Si2H6 and GeH4) missed its marks, as only 5 gave a saddle in PBE0. With ωB97M-V added for such saddles, 9 of the same cases give one, and ωB97M-V is off by a mean of 10 kJ/mol (6.3%), and most on Si2H6, whose saddle lies under its products. Its changes between like molecules are 83% off, and too few are clear for a verdict. On 36 measured main-group bond enthalpies (nearly all to H, halogens or alkyls, and none of them to Ga or In), ωB97M-V is off by a mean of 10 kJ/mol (3.1%), and passes the marks that were set beforehand. On 30 measured transition metals' bond enthalpies (nearly all to F, Cl or methyl, and none of them to Zr or Hf), ωB97M-V is off by a mean of 18 kJ/mol (4.8%), and passes the marks that were set beforehand. Those had too few cases like this molecule's fastest channel to check it. Against 5 measured rates of silanes' and aluminium alkyls' eliminations at high pressure, the rates were off by a mean factor of 18.1 in ωB97M-V, 19.8 in PBE0-D3(BJ) and 86.0 in r²SCAN-D4. As free-energy barriers, in ωB97M-V, 8 differences between them of over 0.2 eV (0.68 on average) were 29% off, and 100% had the right sign. So ωB97M-V missed our pass mark (tenfold, with differences under 50% off and 85% right in sign). No transition metal's rate was checked, nor the slowing at low pressure.", "searched": {"starts_of_the_molecule": 36, "channels_ranked_by_the_learned_potential": 8, "saddles_sought": 2, "saddles_that_it_found": 2}, "channels": [{"reaction": "Sc(acac)3 → Sc(CH3C(O)CHC(CH2)O)(acac) + Hacac", "how": "H moves from C to O through a ring of 6 atoms, and the bond between that O and Sc breaks", "products_less_the_molecule": {"enthalpy_at_298_K_kJ_per_mol": {"ωB97M-V": 293.9, "PBE0-D3(BJ)": 275.0, "r²SCAN-D4": 282.0, "ωB97M(2)": 296.5}, "agreement": "They agree on its sign, and span 21 kJ/mol, or 7% of ωB97M-V's.", "the_same_in_plane_waves": {"rev-vdW-DF2": 255.7, "r²SCAN+rVV10": 284.8, "optB88-vdW": 270.5, "RPBE": 214.4}, "PBE0-D3(BJ)_entropy_at_298_K_and_1_bar_J_per_mol_K": 186}, "saddle": {"notes": "It's the lowest of 24 tries with the learned potential, refined in ωB97M-V. Only the potential's own saddle, which lies close by, was followed downhill to both sides. PBE0-D3(BJ) gave no saddle, so for this barrier the molecule's structure and vibrations are ωB97M-V's too. In ωB97M-V's enthalpy it lies below the separate products.", "over_the_molecule": {"enthalpy_at_298_K_kJ_per_mol": {"ωB97M-V": 178.5, "PBE0-D3(BJ)": 170.2, "r²SCAN-D4": 167.2, "ωB97M(2)": 181.3}, "agreement": "They agree on its sign, and span 14 kJ/mol, or 8% of ωB97M-V's.", "the_same_in_plane_waves": {"rev-vdW-DF2": 158.6, "r²SCAN+rVV10": 165.9, "optB88-vdW": 163.4, "RPBE": 186.3}, "ωB97M-V_entropy_at_298_K_and_1_bar_J_per_mol_K": -26}, "in_ωB97M-V": {"imaginary_wavenumber_cm⁻¹": 721, "breaking": [{"bond": "C–H", "length_Å": 1.611, "PBE0_order": 0.27}, {"bond": "Sc–O", "length_Å": 2.31, "PBE0_order": 0.22}], "forming": [{"bond": "O–H", "length_Å": 1.125, "PBE0_order": 0.51}], "atoms_Å": "Sc 0.000 0.000 0.000; C -0.817 4.057 -1.626; H -0.297 5.011 -1.622; H -0.979 3.734 -2.655; H -1.798 4.170 -1.165; C -0.059 2.981 -0.899; O -0.615 1.850 -0.843; C 1.193 3.278 -0.336; H 1.578 4.281 -0.442; C 1.966 2.343 0.346; C 3.298 2.738 0.915; H 3.532 3.784 0.738; H 4.069 2.109 0.471; H 3.296 2.538 1.987; O 1.628 1.129 0.534; C 0.979 -4.071 1.151; H 1.963 -3.848 1.565; H 1.017 -5.022 0.626; H 0.285 -4.143 1.989; C 0.564 -2.943 0.249; O 0.475 -1.778 0.842; C 0.271 -3.159 -1.063; H 0.245 -4.169 -1.444; C -0.117 -2.068 -1.948; C -1.179 -2.181 -2.829; H -1.871 -1.479 -1.555; H -1.314 -1.408 -3.575; H -1.588 -3.162 -3.034; O 0.410 -0.887 -1.739; C -3.877 -2.412 -0.483; H -3.272 -3.262 -0.803; H -4.649 -2.753 0.200; H -4.337 -1.985 -1.374; C -2.985 -1.402 0.164; O -2.038 -0.908 -0.601; C -3.152 -1.018 1.462; H -3.983 -1.440 2.004; C -2.311 -0.092 2.153; C -2.667 0.261 3.569; H -2.201 -0.475 4.227; H -2.264 1.239 3.815; H -3.741 0.234 3.738; O -1.285 0.421 1.671"}}, "ceiling_on_the_forward_rate_at_300_°C": {"log10_per_s_in_100_Pa_of_N2": {"ωB97M-V": -7.0, "PBE0-D3(BJ)": -5.3, "r²SCAN-D4": -5.9, "ωB97M(2)": -7.3}, "in_ωB97M-V": {"at_high_pressure": {"log10_per_s": -7.0, "Arrhenius_energy_kJ_per_mol": 296, "log10_of_the_prefactor_per_s": 20.0}, "log10_of_the_share_of_10_Pa_of_this_reactant_that_this_step_alone_would_split_at_equilibrium": -6.3}}}, {"reaction": "Sc(acac)3 → Sc(acac)2(CH3) + CH3C(O)CHCO", "how": "C moves from C to Sc, in a form in which a ligand has partly or wholly let go of the metal", "products_less_the_molecule": {"enthalpy_at_298_K_kJ_per_mol": {"ωB97M-V": 353.9, "PBE0-D3(BJ)": 354.6, "r²SCAN-D4": 350.1, "ωB97M(2)": 359.7}, "agreement": "They agree on its sign, and span 10 kJ/mol, or 3% of ωB97M-V's.", "the_same_in_plane_waves": {"rev-vdW-DF2": 334.1, "r²SCAN+rVV10": 354.0, "optB88-vdW": 339.0, "RPBE": 270.8}, "PBE0-D3(BJ)_entropy_at_298_K_and_1_bar_J_per_mol_K": 230}, "saddle": {"notes": "It's the lowest of 32 tries with the learned potential, refined in ωB97M-V. Only the potential's own saddle, which lies close by, was followed downhill to both sides. At the saddle these bonds of the molecule are already open: Sc–O (3.88 Å). So it may join an isomer of the molecule to a complex of the products. The opening's own barrier wasn't calculated, which makes the rate a ceiling for this route, and another molecule's saddle may be of another kind. PBE0-D3(BJ) gave no saddle, so for this barrier the molecule's structure and vibrations are ωB97M-V's too. In ωB97M-V's enthalpy it lies below the separate products.", "over_the_molecule": {"enthalpy_at_298_K_kJ_per_mol": {"ωB97M-V": 304.2, "PBE0-D3(BJ)": 310.8, "r²SCAN-D4": 296.7, "ωB97M(2)": 307.0}, "agreement": "They agree on its sign, and span 14 kJ/mol, or 5% of ωB97M-V's.", "the_same_in_plane_waves": {"rev-vdW-DF2": 287.3, "r²SCAN+rVV10": 296.8, "optB88-vdW": 283.0, "RPBE": 287.4}, "ωB97M-V_entropy_at_298_K_and_1_bar_J_per_mol_K": 16}, "in_ωB97M-V": {"imaginary_wavenumber_cm⁻¹": 159, "breaking": [{"bond": "C–C", "length_Å": 2.635, "PBE0_order": 0.14}, {"bond": "Sc–O", "length_Å": 2.149, "PBE0_order": 0.35}], "forming": [{"bond": "Sc–C", "length_Å": 2.283, "PBE0_order": 0.54}], "atoms_Å": "Sc 0.000 0.000 0.000; C -1.020 3.882 -1.994; H -0.591 4.497 -2.780; H -2.011 3.538 -2.285; H -1.135 4.483 -1.091; C -0.172 2.688 -1.653; O -0.648 1.858 -0.864; C 1.107 2.607 -2.258; H 1.413 3.350 -2.982; C 2.065 1.674 -2.053; C 1.954 1.066 0.508; H 2.291 2.100 0.407; H 2.814 0.415 0.325; H 1.696 0.959 1.575; O 3.023 1.062 -2.183; C 1.799 -3.990 0.479; H 2.527 -3.670 1.224; H 2.248 -4.733 -0.174; H 0.960 -4.431 1.016; C 1.315 -2.781 -0.269; O 0.757 -1.885 0.432; C 1.495 -2.704 -1.654; H 1.976 -3.531 -2.153; C 1.080 -1.615 -2.426; C 1.320 -1.623 -3.910; H 0.376 -1.437 -4.421; H 1.995 -0.802 -4.159; H 1.751 -2.557 -4.258; O 0.506 -0.583 -1.966; C -4.274 -1.241 -0.427; H -4.065 -2.248 -0.788; H -5.146 -1.261 0.222; H -4.480 -0.621 -1.299; C -3.047 -0.711 0.266; O -1.997 -0.661 -0.428; C -3.135 -0.316 1.611; H -4.087 -0.402 2.111; C -2.046 0.163 2.336; C -2.217 0.546 3.780; H -1.539 -0.055 4.385; H -1.924 1.588 3.905; H -3.237 0.408 4.129; O -0.875 0.306 1.865"}}, "ceiling_on_the_forward_rate_at_300_°C": {"log10_per_s_in_100_Pa_of_N2": {"ωB97M-V": -13.7, "PBE0-D3(BJ)": -14.3, "r²SCAN-D4": -13.1, "ωB97M(2)": -14.0}, "in_ωB97M-V": {"at_high_pressure": {"log10_per_s": -13.7, "Arrhenius_energy_kJ_per_mol": 311, "log10_of_the_prefactor_per_s": 14.6}, "log10_of_the_share_of_10_Pa_of_this_reactant_that_this_step_alone_would_split_at_equilibrium": -8.1}}}, {"reaction": "Sc(acac)3 → Sc(CH3C(O)CHCO)(acac)2 + CH3", "how": "a covalent bond breaks", "products_less_the_molecule": {"enthalpy_at_298_K_kJ_per_mol": {"ωB97M-V": 387.5, "PBE0-D3(BJ)": 377.7, "r²SCAN-D4": 354.3, "ωB97M(2)": 390.3}, "agreement": "They agree on its sign, and span 36 kJ/mol, or 9% of ωB97M-V's.", "the_same_in_plane_waves": {"rev-vdW-DF2": 373.2, "r²SCAN+rVV10": 355.5, "optB88-vdW": 366.2, "RPBE": 338.5}, "PBE0-D3(BJ)_entropy_at_298_K_and_1_bar_J_per_mol_K": 182}, "ceiling_on_the_forward_rate_at_300_°C": {"log10_per_s_in_100_Pa_of_N2": {"ωB97M-V": -15.7, "PBE0-D3(BJ)": -14.8, "r²SCAN-D4": -12.6, "ωB97M(2)": -15.9}, "in_ωB97M-V": {"at_high_pressure": {"log10_per_s": -15.7, "Arrhenius_energy_kJ_per_mol": 389, "log10_of_the_prefactor_per_s": 19.8}, "log10_of_the_share_of_10_Pa_of_this_reactant_that_this_step_alone_would_split_at_equilibrium": -10.8}}}, {"reaction": "Sc(acac)3 → Sc(acac)2 + acac", "how": "a ligand leaves the metal", "products_less_the_molecule": {"enthalpy_at_298_K_kJ_per_mol": {"ωB97M-V": 492.9, "PBE0-D3(BJ)": 434.7, "r²SCAN-D4": 422.5, "ωB97M(2)": 496.2}, "agreement": "They agree on its sign, and span 74 kJ/mol, or 15% of ωB97M-V's.", "the_same_in_plane_waves": {"rev-vdW-DF2": 407.4, "r²SCAN+rVV10": 425.8, "optB88-vdW": 415.6, "RPBE": 347.9}, "PBE0-D3(BJ)_entropy_at_298_K_and_1_bar_J_per_mol_K": 199}, "ceiling_on_the_forward_rate_at_300_°C": {"log10_per_s_in_100_Pa_of_N2": {"ωB97M-V": -24.4, "PBE0-D3(BJ)": -19.1, "r²SCAN-D4": -18.0, "ωB97M(2)": -24.7}, "in_ωB97M-V": {"at_high_pressure": {"log10_per_s": -24.4, "Arrhenius_energy_kJ_per_mol": 497, "log10_of_the_prefactor_per_s": 20.9}, "log10_of_the_share_of_10_Pa_of_this_reactant_that_this_step_alone_would_split_at_equilibrium": -15.0}}}], "these_channels_together": {"conditions": "10 Pa of the vapour in 100 Pa of N2. In ωB97M-V at 300 °C the fastest is Sc(acac)3 → Sc(CH3C(O)CHC(CH2)O)(acac) + Hacac, which has only a ceiling. It's for single molecules, with no oligomer counted.", "fastest_of_them_at_300_°C": "the same in every method", "log10_of_the_ceiling_on_the_forward_rate_per_s": {"100 °C": {"ωB97M-V": -21.5, "PBE0-D3(BJ)": -18.9, "r²SCAN-D4": -19.9, "ωB97M(2)": -21.9}, "200 °C": {"ωB97M-V": -12.7, "PBE0-D3(BJ)": -10.7, "r²SCAN-D4": -11.4, "ωB97M(2)": -13.0}, "300 °C": {"ωB97M-V": -7.0, "PBE0-D3(BJ)": -5.3, "r²SCAN-D4": -5.9, "ωB97M(2)": -7.3}, "400 °C": {"ωB97M-V": -3.0, "PBE0-D3(BJ)": -1.6, "r²SCAN-D4": -2.1, "ωB97M(2)": -3.2}}, "spread_across_methods_in_powers_of_ten": {"100 °C": 3.0, "200 °C": 2.4, "300 °C": 2.0, "400 °C": 1.7}, "°C_at_which_the_ceiling_on_the_forward_rate_reaches_0.01_per_s": {"ωB97M-V": 430, "PBE0-D3(BJ)": 390, "r²SCAN-D4": 405, "ωB97M(2)": 435}, "°C_at_which_Sc(acac)3 → Sc(CH3C(O)CHC(CH2)O)(acac) + Hacac_alone_would_split_1%_of_10_Pa_of_its_reactant_at_equilibrium": {"ωB97M-V": 565, "PBE0-D3(BJ)": 515, "r²SCAN-D4": 535, "ωB97M(2)": 575}}, "species": [{"species": "Sc(acac)3", "spin_in_ωB97M-V": "singlet", "in_PBE0-D3(BJ)": {"ligands": [{"ligand": "acac", "count": 3, "distances_Å": {"Sc–O": [2.087, 2.089]}, "summed_bond_order": 0.84, "intrinsic_charge_e": -0.49}], "centre's_charge_e": {"intrinsic": 1.48, "Bader": 2.22}, "dipole_moment_D": 0.05, "highest_filled_level_eV": -6.43, "orbital_gap_eV": 5.08, "zero_point_energy_kJ_per_mol": 887.8, "entropy_at_298_K_J_per_mol_K": 724, "atoms_Å": "Sc 0.000 0.000 0.000; C -0.658 4.049 -1.624; H -0.088 4.974 -1.679; H -0.924 3.724 -2.632; H -1.593 4.226 -1.089; C 0.094 2.947 -0.942; O -0.516 1.845 -0.832; C 1.391 3.181 -0.476; H 1.816 4.163 -0.615; C 2.165 2.205 0.159; C 3.545 2.547 0.631; H 3.821 3.576 0.411; H 4.260 1.868 0.161; H 3.602 2.376 1.708; O 1.782 1.020 0.373; C 1.835 -3.914 0.881; H 2.580 -3.532 1.582; H 2.266 -4.727 0.300; H 1.001 -4.291 1.475; C 1.353 -2.784 0.023; O 0.828 -1.810 0.633; C 1.501 -2.857 -1.365; H 1.958 -3.740 -1.786; C 1.090 -1.843 -2.234; C 1.283 -2.010 -3.711; H 0.311 -1.946 -4.203; H 1.886 -1.180 -4.087; H 1.761 -2.953 -3.968; O 0.552 -0.761 -1.864; C -4.201 -1.347 -0.028; H -3.989 -2.358 -0.384; H -5.021 -1.376 0.686; H -4.495 -0.757 -0.899; C -2.949 -0.762 0.551; O -1.951 -0.710 -0.222; C -2.943 -0.317 1.877; H -3.851 -0.414 2.454; C -1.822 0.246 2.491; C -1.904 0.688 3.921; H -1.156 0.145 4.502; H -1.648 1.748 3.981; H -2.889 0.526 4.354; O -0.708 0.419 1.921"}}, {"species": "Sc(acac)2", "spin_in_ωB97M-V": "doublet", "spins_relaxed_in_DFT": ["doublet"], "in_PBE0-D3(BJ)": {"ligands": [{"ligand": "acac", "count": 2, "distances_Å": {"Sc–O": [1.985, 1.985]}, "summed_bond_order": 1.2, "intrinsic_charge_e": -0.69}], "centre's_charge_e": {"intrinsic": 1.38, "Bader": 2.03}, "atoms_Å": "Sc 0.000 0.000 0.000; C -1.825 3.457 -1.796; H -1.336 4.211 -1.173; H -2.829 3.312 -1.388; H -1.905 3.835 -2.814; C -1.064 2.176 -1.728; O -0.927 1.670 -0.542; C -0.546 1.587 -2.883; H -0.723 2.101 -3.817; C 0.178 0.395 -2.944; C 0.679 -0.132 -4.247; H 1.767 -0.235 -4.210; H 0.273 -1.132 -4.420; H 0.410 0.512 -5.082; O 0.463 -0.324 -1.903; C 2.710 -0.384 3.320; H 2.725 -0.987 4.225; H 3.614 -0.586 2.739; H 2.741 0.674 3.595; C 1.503 -0.651 2.484; O 1.418 0.037 1.389; C 0.547 -1.587 2.883; H 0.725 -2.101 3.817; C -0.616 -1.920 2.188; C -1.562 -2.942 2.723; H -1.227 -3.358 3.671; H -2.551 -2.496 2.857; H -1.678 -3.753 1.998; O -0.954 -1.383 1.057"}}, {"species": "acac", "spin_in_ωB97M-V": "doublet", "in_PBE0-D3(BJ)": {"bond_lengths_Å": {"C–H": [1.08, 1.09], "C–C": [1.46, 1.5], "C–O": [1.22]}, "atoms_Å": "C 0.000 0.000 0.000; H -0.935 0.480 0.280; H 0.037 -1.022 0.381; H 0.848 0.515 0.453; C 0.118 0.008 -1.492; O -0.749 0.499 -2.202; C 1.276 -0.571 -2.166; H 1.235 -0.497 -3.248; C 2.431 -1.211 -1.556; C 3.485 -1.723 -2.500; H 3.055 -2.457 -3.186; H 4.295 -2.178 -1.937; H 3.875 -0.906 -3.112; O 2.542 -1.328 -0.346"}}, {"species": "Sc(CH3C(O)CHCO)(acac)2", "spin_in_ωB97M-V": "doublet", "spins_relaxed_in_DFT": ["doublet"], "in_PBE0-D3(BJ)": {"ligands": [{"ligand": "acac", "count": 1, "distances_Å": {"Sc–O": [2.063, 2.081]}, "summed_bond_order": 0.89, "intrinsic_charge_e": -0.47}, {"ligand": "acac", "count": 1, "distances_Å": {"Sc–O": [2.075, 2.081]}, "summed_bond_order": 0.87, "intrinsic_charge_e": -0.47}, {"ligand": "CH3C(O)CHCO", "count": 1, "distances_Å": {"Sc–O": [2.074, 2.185]}, "summed_bond_order": 0.77, "intrinsic_charge_e": -0.53}], "centre's_charge_e": {"intrinsic": 1.47, "Bader": 2.21}, "atoms_Å": "Sc 0.000 0.000 0.000; C 3.752 2.129 0.883; H 3.590 2.944 0.175; H 3.440 2.492 1.864; H 4.809 1.872 0.909; C 2.886 0.969 0.498; O 1.646 1.199 0.431; C 3.469 -0.276 0.237; H 4.542 -0.367 0.315; C 2.733 -1.405 -0.124; C 3.437 -2.696 -0.402; H 3.047 -3.466 0.267; H 3.206 -3.013 -1.421; H 4.516 -2.619 -0.280; O 1.471 -1.427 -0.239; C -1.274 -0.783 4.133; H -0.304 -1.114 4.508; H -1.374 0.273 4.393; H -2.066 -1.352 4.616; C -1.295 -0.917 2.642; O -0.384 -0.300 2.017; C -2.281 -1.694 2.029; H -3.012 -2.184 2.656; C -2.355 -1.886 0.647; C -3.428 -2.759 0.074; H -4.029 -2.170 -0.622; H -4.073 -3.188 0.838; H -2.963 -3.560 -0.504; O -1.560 -1.364 -0.187; C -0.632 1.152 -4.212; H -1.249 1.859 -4.762; H -0.877 0.134 -4.520; H 0.420 1.317 -4.456; C -0.813 1.267 -2.731; O -0.129 0.478 -2.014; C -1.698 2.213 -2.205; H -2.253 2.866 -2.859; C -1.843 2.329 -0.829; O -1.343 1.720 0.102"}}, {"species": "CH3", "spin_in_ωB97M-V": "doublet", "in_PBE0-D3(BJ)": {"bond_lengths_Å": {"C–H": [1.08]}, "atoms_Å": "C 0.000 0.000 0.000; H 0.208 0.568 0.894; H -0.318 -1.029 0.076; H 0.110 0.460 -0.970"}}, {"species": "Sc(CH3C(O)CHC(CH2)O)(acac)", "spin_in_ωB97M-V": "singlet", "in_PBE0-D3(BJ)": {"ligands": [{"ligand": "CH3C(O)CHC(CH2)O", "count": 1, "distances_Å": {"Sc–O": [1.888, 1.912]}, "summed_bond_order": 1.63, "intrinsic_charge_e": -0.99}, {"ligand": "acac", "count": 1, "distances_Å": {"Sc–O": [2.055, 2.056]}, "summed_bond_order": 0.92, "intrinsic_charge_e": -0.47}], "centre's_charge_e": {"intrinsic": 1.47, "Bader": 2.11}, "atoms_Å": "Sc 0.000 0.000 0.000; C -1.581 -3.429 1.741; H -1.292 -4.288 2.328; H -2.615 -3.319 1.446; C -0.669 -2.511 1.382; O -1.035 -1.440 0.648; C 0.734 -2.632 1.768; H 0.978 -3.508 2.354; C 1.750 -1.791 1.480; C 3.147 -2.041 1.942; H 3.491 -1.206 2.558; H 3.225 -2.962 2.518; H 3.819 -2.101 1.082; O 1.623 -0.661 0.765; C -0.361 1.616 -4.042; H 0.648 1.356 -4.368; H -0.646 2.576 -4.466; H -1.027 0.837 -4.420; C -0.406 1.609 -2.549; O -0.077 0.515 -1.989; C -0.794 2.763 -1.861; H -1.050 3.632 -2.448; C -0.869 2.877 -0.469; C -1.292 4.170 0.148; H -2.178 3.995 0.763; H -0.504 4.517 0.819; H -1.507 4.937 -0.592; O -0.596 1.937 0.344"}}, {"species": "Hacac", "spin_in_ωB97M-V": "singlet", "in_PBE0-D3(BJ)": {"bond_lengths_Å": {"C–H": [1.08, 1.09], "C–C": [1.37, 1.43, 1.48, 1.5], "C–O": [1.24, 1.31], "O–H": [1.01]}, "atoms_Å": "C 0.000 0.000 0.000; H -0.476 -0.890 -0.405; H 0.612 0.472 -0.772; H -0.761 0.726 0.295; C 0.854 -0.366 1.177; O 0.962 -1.556 1.515; C 1.534 0.679 1.884; H 1.426 1.707 1.572; C 2.322 0.375 2.958; C 3.066 1.385 3.753; H 2.749 1.334 4.797; H 4.133 1.155 3.729; H 2.903 2.391 3.373; O 2.478 -0.862 3.367; H 1.919 -1.421 2.735"}}, {"species": "Sc(acac)2(CH3)", "spin_in_ωB97M-V": "singlet", "in_PBE0-D3(BJ)": {"ligands": [{"ligand": "CH3", "count": 1, "distances_Å": {"Sc–C": [2.186]}, "summed_bond_order": 0.79, "intrinsic_charge_e": -0.49}, {"ligand": "acac", "count": 2, "distances_Å": {"Sc–O": [2.075, 2.076]}, "summed_bond_order": 0.89, "intrinsic_charge_e": -0.48}], "centre's_charge_e": {"intrinsic": 1.44, "Bader": 2.09}, "atoms_Å": "Sc 0.000 0.000 0.000; C 0.443 1.975 -0.827; H 1.414 2.002 -1.335; H 0.468 2.734 -0.036; H -0.314 2.289 -1.555; C -2.837 -1.936 -2.747; H -3.912 -2.100 -2.779; H -2.317 -2.894 -2.810; H -2.530 -1.350 -3.616; C -2.399 -1.225 -1.504; O -1.154 -1.022 -1.389; C -3.349 -0.829 -0.559; H -4.388 -1.052 -0.750; C -3.020 -0.148 0.616; C -4.101 0.259 1.568; H -4.079 1.345 1.684; H -5.090 -0.051 1.237; H -3.891 -0.170 2.549; O -1.839 0.164 0.949; C 3.570 -2.497 -0.620; H 3.049 -3.352 -1.056; H 3.953 -1.900 -1.451; H 4.400 -2.846 -0.010; C 2.590 -1.673 0.157; O 1.585 -1.250 -0.487; C 2.820 -1.414 1.510; H 3.707 -1.824 1.969; C 1.964 -0.637 2.295; C 2.294 -0.387 3.733; H 3.212 -0.881 4.045; H 2.387 0.689 3.893; H 1.464 -0.731 4.353; O 0.895 -0.107 1.869"}}, {"species": "CH3C(O)CHCO", "spin_in_ωB97M-V": "singlet", "in_PBE0-D3(BJ)": {"bond_lengths_Å": {"C–H": [1.08, 1.09], "C–C": [1.32, 1.47, 1.51], "C–O": [1.15, 1.21]}, "atoms_Å": "C 0.000 0.000 0.000; H -0.542 -0.841 -0.424; H 0.526 0.530 -0.798; H 0.750 -0.366 0.705; C -0.971 0.925 0.684; O -2.165 0.742 0.661; C -0.413 2.088 1.390; H -1.083 2.780 1.883; C 0.881 2.327 1.450; O 2.015 2.519 1.491"}}], "relaxed_again_in_plane_waves": {"method": "From the same search, relaxed in rev-vdW-DF2 with the spin held, and with vibrations by finite differences. Its entropy is harmonic, at 1 bar, with softer modes raised to 50 cm⁻¹.", "species": [{"species": "Sc(acac)3", "in_rev-vdW-DF2": {"spin": "singlet", "entropy_at_298_K_J_per_mol_K": 759, "wavenumbers_cm⁻¹_(imaginary_as_negative)": "12 13 23 31 31 34 81 83 84 92 94 95 121 122 124 141 150 150 150 167 169 185 191 191 236 236 241 273 324 324 398 398 400 426 434 434 523 523 530 545 545 545 644 644 647 648 650 650 764 764 764 924 924 925 932 933 933 1000 1000 1000 1002 1002 1002 1013 1013 1015 1017 1017 1017 1177 1178 1178 1259 1259 1266 1341 1342 1342 1343 1344 1344 1389 1389 1400 1420 1420 1420 1420 1421 1421 1428 1428 1430 1444 1445 1449 1517 1517 1518 1561 1561 1592 2952 2952 2952 2952 2952 2952 3010 3010 3010 3010 3010 3010 3047 3048 3048 3048 3048 3048 3112 3113 3113"}}]}, "run_times": ["search over shapes, conformers and spins, with the learned potential OrbMol-v2, 5 runs (28 to 43 atoms): 124 to 375 s each on 16 vCPUs (AMD EPYC, Intel Xeon).", "rev-vdW-DF2 relaxations and vibrations in plane waves, in the DFT code (43 atoms): 2,000 s on 32 vCPUs (AMD EPYC).", "single points in four functionals in plane waves, in the DFT code, 5 runs (43 atoms): 98 to 313 s each on 32 vCPUs (AMD EPYC, Intel Xeon).", "PBE0-D3(BJ) relaxations and vibrations, in the DFT code (43 atoms): 333 s on 32 vCPUs (AMD EPYC).", "single points in four functionals, with PBE0's charges and bond orders, in the DFT code, 4 runs (43 atoms): 154 to 207 s each on 32 vCPUs (AMD EPYC).", "survey of the ways to fall apart, with the learned potential OrbMol-v2 (43 atoms): 106 s on 16 vCPUs (AMD EPYC).", "PBE0-D3(BJ) relaxations and vibrations, in the DFT code, 4 runs (28 to 39 atoms): 247 to 2,965 s each on 16 vCPUs (AMD EPYC).", "single points in four functionals, with PBE0's charges and bond orders, in the DFT code, 4 runs (28 to 39 atoms): 168 to 333 s each on 16 vCPUs (AMD EPYC).", "single points in four functionals in plane waves, in the DFT code, 4 runs (28 to 39 atoms): 139 to 294 s each on 16 vCPUs (AMD EPYC).", "search over shapes, conformers and spins, with the learned potential OrbMol-v2, 4 runs (4 to 15 atoms): 16 to 37 s each on 4 vCPUs (AMD EPYC, Intel Xeon).", "PBE0-D3(BJ) relaxations and vibrations, in the DFT code, 4 runs (4 to 15 atoms): 8 to 58 s each on 4 vCPUs (AMD EPYC).", "single points in four functionals, with PBE0's charges and bond orders, in the DFT code, 4 runs (4 to 15 atoms): 8 to 64 s each on 4 vCPUs (AMD EPYC).", "single points in four functionals in plane waves, in the DFT code, 4 runs (4 to 15 atoms): 67 to 119 s each on 8 vCPUs (AMD EPYC).", "search for a saddle point, with the learned potential OrbMol-v2, 2 runs (43 atoms): 840 to 1,359 s each on 16 vCPUs (AMD EPYC).", "PBE0-D3(BJ) saddle search and vibrations, in the DFT code, 2 runs (43 atoms): 47 to 863 s each on 32 vCPUs (AMD EPYC).", "ωB97M-V saddle search, relaxations and vibrations, in the DFT code, 2 runs (43 atoms): 75 to 84 s each on one H200."]}